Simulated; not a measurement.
{"formula": "Sc3SbO7", "space_group": "C222_1", "property": "phonon spectrum", "method": {"name": "harmonic phonons by finite displacements in r²SCAN", "program": "Our DFT code for the forces and phonopy 4.13 for the interpolation, with our own scripts for the force constants and sums", "known_error": "In our tests of r²SCAN, 11 of 136 crystals with a measured structure had an imaginary mode, and in 7 crystals whose lowest mode was at 20i to 73i cm⁻¹, VASP's lay within 9 cm⁻¹ of it."}, "notes": ["The force constants are from frozen waves at 6 distinct wavevectors, on a superlattice that is at least 12 Å across.", "The LO–TO splitting is from Born charges and ε∞ found by perturbation theory in our DFT code with r²SCAN.", "The zone's boundary is listed only where a wave doubles the cell.", "The dispersion's lines are in the reciprocal axes of the conventional cell, and run from Γ up to the wave that doubles the primitive cell. A point with * is interpolated, which is least sure for the lowest branches, and can make a real mode imaginary. At ζ = 0 the longitudinal modes have their shift for that direction.", "A negative frequency is an imaginary one.", "Wavevectors q are in the reciprocal axes of the conventional cell. After ≡ comes the shortest equivalent one.", "The values leave out spin–orbit coupling.", "The remaining notes are on the crystal's structure and ground state.", "The gap in r²SCAN is typically 20 to 30% too narrow, by our tests."], "caution": "Some of these results are doubtful; see the notes after them.", "values": {"has_imaginary_modes": true, "most_imaginary_frequency_cm-1": -104, "most_imaginary_at": "q = (1, 0, 0) ≡ (0, 1, 0)", "highest_frequency_cm-1": 880, "optical_frequencies_at_gamma_cm-1": [-89, 110, 114, 128, 132, 148, 159, 163, 173, 188, 191, 194, 199, 225, 225, 231, 236, 247, 255, 257, 266, 269, 271, 281, 295, 299, 308, 316, 319, 332, 337, 347, 353, 355, 368, 369, 373, 380, 382, 394, 397, 403, 419, 470, 483, 486, 490, 495, 517, 520, 545, 554, 555, 647, 666, 704, 706, 721, 742, 746, 788, 842, 880], "frequencies_at_zone_boundary_cm-1": {"q = (1, 0, 0) ≡ (0, 1, 0)": [-104, 31, 108, 112, 124, 129, 147, 149, 153, 154, 156, 175, 182, 185, 191, 198, 211, 226, 230, 232, 238, 251, 258, 278, 279, 280, 280, 285, 314, 316, 320, 321, 330, 339, 342, 350, 350, 351, 360, 365, 373, 377, 404, 432, 445, 447, 460, 463, 466, 496, 501, 508, 539, 579, 584, 597, 614, 666, 680, 708, 745, 781, 789, 804, 845, 869], "q = (1/2, 1/2, 0)": [-89, 41, 60, 93, 95, 115, 133, 142, 143, 155, 164, 176, 184, 186, 187, 203, 231, 232, 247, 258, 261, 267, 269, 269, 276, 289, 290, 297, 307, 307, 318, 324, 326, 334, 335, 341, 345, 360, 361, 373, 387, 388, 414, 415, 420, 436, 446, 465, 466, 487, 524, 527, 535, 564, 581, 611, 641, 655, 692, 728, 731, 741, 796, 797, 844, 874], "q = (1, 0, 1/2) ≡ (0, 1, 1/2)": [34, 34, 108, 108, 132, 132, 148, 148, 150, 150, 168, 168, 179, 179, 200, 200, 209, 209, 233, 233, 247, 247, 263, 263, 281, 281, 297, 297, 306, 306, 321, 321, 336, 336, 349, 349, 352, 352, 377, 377, 388, 388, 405, 405, 419, 419, 462, 462, 468, 468, 533, 533, 548, 548, 574, 574, 660, 660, 722, 722, 738, 738, 773, 773, 872, 872], "q = (1/2, 1/2, 1/2)": [43, 43, 71, 71, 112, 112, 134, 134, 149, 149, 165, 165, 174, 174, 203, 203, 238, 238, 249, 249, 266, 266, 276, 276, 284, 284, 288, 288, 312, 312, 320, 320, 331, 331, 337, 337, 348, 348, 369, 369, 384, 384, 414, 414, 432, 432, 451, 451, 471, 471, 527, 527, 550, 550, 578, 578, 671, 671, 718, 718, 740, 740, 766, 766, 872, 872], "q = (0, 0, 1/2)": [82, 82, 97, 97, 105, 105, 138, 138, 143, 143, 176, 176, 182, 182, 191, 191, 216, 216, 225, 225, 250, 250, 270, 270, 279, 279, 284, 284, 312, 312, 328, 328, 340, 340, 354, 354, 361, 361, 374, 374, 387, 387, 413, 413, 433, 433, 479, 479, 493, 493, 525, 525, 540, 540, 547, 547, 685, 685, 719, 719, 739, 739, 751, 751, 877, 877]}, "dispersion_cm-1": {"(ζ, 0, 0)": {"ζ = 0": [-89, 0, 0, 0, 110, 114, 128, 148, 154, 159, 163, 173, 188, 191, 194, 199, 225, 225, 231, 237, 247, 255, 266, 269, 271, 281, 283, 295, 307, 308, 316, 323, 332, 337, 353, 355, 361, 368, 373, 380, 382, 393, 394, 403, 419, 470, 475, 483, 486, 490, 495, 520, 528, 545, 555, 647, 649, 666, 704, 706, 721, 746, 787, 788, 842, 880], "ζ = 1/2*": [-90, -29, 63, 102, 103, 112, 114, 150, 160, 162, 167, 168, 171, 187, 192, 205, 236, 238, 247, 251, 257, 265, 269, 277, 279, 288, 298, 300, 303, 306, 313, 314, 326, 330, 337, 342, 348, 368, 369, 370, 374, 385, 401, 416, 423, 443, 449, 463, 465, 490, 518, 525, 542, 558, 573, 625, 632, 674, 675, 712, 736, 765, 787, 799, 844, 875], "ζ = 1": [-104, 31, 108, 112, 124, 129, 147, 149, 153, 154, 156, 175, 182, 185, 191, 198, 211, 226, 230, 232, 238, 251, 258, 278, 279, 280, 280, 285, 314, 316, 320, 321, 330, 339, 342, 350, 350, 351, 360, 365, 373, 377, 404, 432, 445, 447, 460, 463, 466, 496, 501, 508, 539, 579, 584, 597, 614, 666, 680, 708, 745, 781, 789, 804, 845, 869]}, "(0, ζ, 0)": {"ζ = 0": [-89, 0, 0, 0, 114, 128, 132, 139, 148, 159, 163, 173, 188, 191, 194, 199, 225, 231, 234, 236, 247, 257, 260, 269, 271, 277, 281, 299, 308, 316, 319, 332, 337, 345, 347, 353, 355, 368, 369, 380, 381, 394, 397, 403, 419, 436, 483, 486, 490, 491, 517, 520, 526, 554, 555, 597, 647, 671, 704, 706, 742, 746, 788, 794, 842, 880], "ζ = 1/2*": [-94, 59, 70, 106, 108, 136, 137, 146, 150, 156, 168, 170, 182, 187, 189, 202, 205, 220, 222, 231, 244, 246, 251, 258, 275, 283, 290, 294, 296, 320, 324, 330, 336, 341, 348, 354, 360, 362, 368, 372, 385, 388, 400, 418, 426, 445, 464, 475, 481, 493, 504, 519, 531, 569, 581, 589, 637, 655, 695, 715, 732, 776, 785, 799, 843, 875], "ζ = 1": [-104, 31, 108, 112, 124, 129, 147, 149, 153, 154, 156, 175, 182, 185, 191, 198, 211, 226, 230, 232, 238, 251, 258, 278, 279, 280, 280, 285, 314, 316, 320, 321, 330, 339, 342, 350, 350, 351, 360, 365, 373, 377, 404, 432, 445, 447, 460, 463, 466, 496, 501, 508, 539, 579, 584, 597, 614, 666, 680, 708, 745, 781, 789, 804, 845, 869]}, "(0, 0, ζ)": {"ζ = 0": [-46, 0, 0, 0, 110, 114, 128, 132, 148, 163, 163, 177, 188, 193, 198, 199, 225, 225, 231, 236, 247, 255, 257, 266, 271, 274, 295, 299, 308, 316, 319, 332, 337, 342, 347, 353, 365, 369, 373, 379, 380, 382, 397, 403, 419, 470, 483, 486, 490, 495, 517, 517, 545, 547, 554, 555, 666, 704, 706, 707, 721, 742, 754, 788, 865, 880], "ζ = 1/4*": [35, 50, 59, 96, 104, 114, 127, 134, 141, 155, 160, 172, 189, 189, 194, 209, 209, 221, 230, 236, 249, 257, 258, 262, 273, 277, 290, 298, 306, 316, 322, 332, 334, 345, 347, 358, 362, 367, 370, 379, 381, 392, 392, 410, 425, 453, 481, 483, 489, 501, 520, 521, 542, 544, 549, 553, 672, 697, 714, 715, 720, 744, 750, 775, 870, 879], "ζ = 1/2": [82, 82, 97, 97, 105, 105, 138, 138, 143, 143, 176, 176, 182, 182, 191, 191, 216, 216, 225, 225, 250, 250, 270, 270, 279, 279, 284, 284, 312, 312, 328, 328, 340, 340, 354, 354, 361, 361, 374, 374, 387, 387, 413, 413, 433, 433, 479, 479, 493, 493, 525, 525, 540, 540, 547, 547, 685, 685, 719, 719, 739, 739, 751, 751, 877, 877]}}, "density_of_states": {"bin_width_cm-1": 50, "percent_of_modes": [1, 4, 7, 10, 8, 12, 12, 9, 6, 6, 5, 4, 1, 3, 5, 4, 0, 3], "percent_imaginary": 1.2}, "mean_frequency_cm-1": null, "zero_point_energy_meV_per_atom": null, "vibrational_entropy_J_per_K_mol_atoms": null, "isochoric_heat_capacity_J_per_K_mol_atoms": null}, "structure": {"cell": {"a": 7.142, "b": 9.998, "c": 7.087}, "sites": [["Sc", "4a", 0.0268, 0, 0], ["Sc", "8c", 0.2326, 0.2635, 0.7546], ["Sb", "4a", 0.5009, 0, 0], ["O", "4b", 0, 0.1282, 0.25], ["O", "4b", 0, 0.5812, 0.25], ["O", "4b", 0, 0.857, 0.25], ["O", "8c", 0.1942, 0.3681, 0.0399], ["O", "8c", 0.2096, 0.3755, 0.4679]], "relaxed_in": "r²SCAN", "starting_structure": "a calculated one from the Alexandria database"}, "ground_state": {"method": "r²SCAN", "program": "our DFT code", "energy_above_hull_meV_per_atom": 58, "magnetic_order": "none"}, "notes_on_the_results": {"notes": ["There are imaginary modes at 3 of the 6 wavevectors that were calculated. The lowest calculated mode is 104i cm⁻¹ at the zone-boundary point q = (1, 0, 0) ≡ (0, 1, 0). It has 71% of its kinetic energy on Sc and 29% on O. Sc moves furthest. So the crystal would distort at 0 K, unless zero-point motion prevents it. Heat can make such a structure stable, which harmonic phonons can't show.", "The optical frequencies at Γ are without the shift of the longitudinal modes, which takes none above the highest.", "The sums over the modes don't count as values, since they need every mode to be real. With every imaginary mode, which is 1.2% of all, taken as a real one of the same size, the sums over the zone give a mean frequency of 372 cm⁻¹, a zero-point energy of 69.1 meV per atom, and at 298 K an entropy of 18.5 and a heat capacity of 18.8 J/(K·mol of atoms). The lowest gap in the spectrum runs from 804 to 842 cm⁻¹."]}, "run_times": {"this_property": ["Our DFT code, r²SCAN single point (22 atoms, 4×4×4 k-mesh): 28 s on 4 vCPUs (AMD EPYC).", "Our DFT code, r²SCAN single point, 157 runs: from 8 s (22 atoms, 4×4×4 k-mesh) to 31 s (44 atoms, 32 k-points) on 16 vCPUs (AMD EPYC), summing to 50 min.", "Our DFT code, r²SCAN DFPT permittivity and Born charges with their ground state (22 atoms, 48 k-points, further k-points of its own for the field's response): 17 s on 16 vCPUs (AMD EPYC).", "phonopy, phonon spectrum and thermal properties from given force constants (22 atoms): 6 s on 4 vCPUs (AMD EPYC).", "phonopy, phonon density of states from given force constants (22 atoms): 3 s on 4 vCPUs (AMD EPYC).", "phonopy, phonon dispersion from given force constants (22 atoms): 1 s on 4 vCPUs (AMD EPYC).", "Together these used 14 vCPU-hours."]}}